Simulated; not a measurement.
{"formula": "FeOCl", "space_group": "Pmmn", "property": "the elastic constants, and the bulk, shear and Young's moduli", "method": {"name": "small strains, starting from the crystal as relaxed in RPBE", "program": "our DFT code", "run_in": "RPBE", "as_run": ["Our DFT code strained the relaxed crystal, in RPBE."], "by_quantity": ["elastic constant C₁₁, elastic constant C₁₂, elastic constant C₁₃, elastic constant C₃₃, elastic constant C₄₄, elastic constant C₆₆: RPBE; from a calculation that gave no moduli"], "in_general": "The cell is strained slightly along each independent direction, its atoms are relaxed, and the elastic constants are read from the stresses, in the ground state's own method and magnetic order. The moduli are Hill's means for a dense polycrystal at 0 K. They say how a perfect crystal gives at first, and nothing of when it yields or breaks. Our DFT code, VASP or ABINIT gives the forces and stresses, and our own scripts fit the constants to them. Outside our DFT code they also relax the atoms, and they correct VASP's stress for its cutoff."}, "notes": ["Our DFT code strained the relaxed crystal, in RPBE."], "caution": "Some of these results are doubtful; see the notes after them.", "values": {"bulk_modulus_in_GPa": null, "shear_modulus_in_GPa": null, "Young's_modulus_in_GPa": null}, "structure": {"origin_choice": 2, "cell": {"a": 3.414, "b": 3.751, "c": 9.526}, "sites": [["Fe", "2a", 0.25, 0.25, 0.0997], ["O", "2b", 0.25, 0.75, 0.0418], ["Cl", "2b", 0.25, 0.75, 0.723]], "relaxed_in": "RPBE", "starting_structure": "a measured one from the Crystallography Open Database"}, "notes_on_the_results": {"notes": ["Elastic constants in GPa (atoms relaxed under strains of about 1%, x along a and y in the plane of a and b, averaged over magnetic domains): C₁₁ = 96.1, C₁₂ = 41.5, C₁₃ = 1.1, C₂₂ = 94.0, C₂₃ = 0.7, C₃₃ = 3.2, C₄₄ = −0.1, C₅₅ = 0.7, C₆₆ = 38.6.", "No moduli are given, since the strain ε₄ costs too little to tell whether the crystal is mechanically stable."], "on_the_method": {"caveats": ["Its layers, chains or molecules are all but unbound in this functional, so its volume probably depends on where the relaxation stopped."]}}, "run_times": {"this_calculation": ["Our DFT code, RPBE relaxation in a fixed cell for the elastic constants, 9 runs (12 atoms, 216 k-points, spin-polarised): from 12 s (1 step) to 2.2 min (5 steps) on 16 vCPUs, summing to 6.4 min.", "Our DFT code, RPBE single point for the elastic constants (12 atoms, 216 k-points, spin-polarised): 6 s on 16 vCPUs (AMD EPYC).", "Together these used 1.7 vCPU-hours."]}}